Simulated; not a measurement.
{"material": "Cmcm HfGe₂(021) on P6₃/mmc RhTe(10-10)", "family": "joints between two conductors", "design": {"substrate": "RhTe", "film": "HfGe2", "fit": 1}, "method": "One abrupt interface between two stoichiometric slabs in vacuum, at 0 K, with the film strained to the substrate. Indices are on the axes of each space group's standard setting. Each crystal was relaxed beforehand in r²SCAN+rVV10 in VASP. The learned potential PET-MAD ranked its faces and endings, and with D3 chose the arrangement, and but for magnetic metals and some other magnets set the film's thinning and inner displacements and each slab's far face, which DFT holds as they are. r²SCAN+rVV10 in our DFT code (PAW, 480 eV, dipole correction) relaxed up to 6 Å on each side of the interface, and the same atoms of each slab alone, for up to three pairs of endings. The values are those of the pair with the highest work of separation less the cost of its two cuts, which is the potential's less what the bare slabs gain in DFT.", "check_against_measurements": {"summary": "The works were compared with published values for 30 pairs. The 6 pairs of solid elements, whose values rest on estimated surface energies, were 0.27 J/m² off (root mean square), but the 24 of a metal on a carbide, nitride or boride, mostly measured as liquid drops and then raised by 28% (the median by which the solid metals' calculated surface energies exceed their liquids' measured surface tensions), were 1.3 J/m² too high on average, and their differences hardly beat predicting none (1.15 against 1.26 J/m²). The work functions of 41 faces, nearly all of elements, were 0.31 eV off, and 0.11 eV too low on average. Works between other compounds, and the distance, are unchecked. About a fifth of the library was added after this comparison: most of its magnets, ordered alloys and semimetals, every crystal of over 24 atoms, and those with Pr, Nd or a noble gas.", "properties": {"work of separation": {"bar": "missed, with an error in a change of 1.18 J/m², against a bar of 0.45 and 1.44 for predicting no change", "least_change_taken_as_resolved": "1.45 J/m²"}, "contact potential": {"bar": "missed, with an error in a change of 0.41 eV, against a bar of 0.30 and 0.82 for predicting no change", "least_change_taken_as_resolved": "0.45 eV"}}}, "warnings": ["Nothing tests how far the two crystals would react in time, or whether this interface could be grown. Other faces, endings or oxygen contents can give very different values."], "substrate": {"formula": "RhTe", "space_group": "P6_3/mmc", "lattice_lengths_A": [4.006, 4.006, 5.693], "face": "(10-10)", "cells_in_the_ending": 1, "outer_planes_before_relaxing": "Te, Rh₂ at 1.2 Å, Te at 2.3 Å", "on_the_relaxed_bare_face": "each element's outermost atom lies at a depth of 0.0 Å for Te and 1.2 Å for Rh", "bare_work_function_eV": 4.79}, "film": {"formula": "HfGe2", "space_group": "Cmcm", "lattice_lengths_A": [3.78, 14.938, 3.733], "face": "(021)", "cells_in_the_ending": 1, "outer_planes_before_relaxing": "Ge, Ge at 0.4 Å, Hf₂ at 1.2 Å, Ge at 2.1 Å", "on_the_relaxed_bare_face": "each element's outermost atom lies at a depth of 0.0 Å for Ge and 1.1 Å for Hf", "note": "The lattice lengths are the unstrained crystal's, and the bare levels the strained film's.", "bare_work_function_eV": 4.65}, "fit": "3 cells of HfGe₂(021) on 4 of RhTe(10-10), with [3-12] along [2-42-3], in 91.2 Å² and 136 atoms; the film is strained by +0.4% and −4.0% in the plane and +1.3% along its normal", "values": {"work_of_separation_J_per_m2": 1.07, "shortest_distance_across_A": 2.62, "contact_potential_eV": -0.14}, "standard_errors": {}, "definitions": {"work_of_separation_J_per_m2": "The energy to part the interface into two relaxed slabs, with the film still strained.", "shortest_distance_across_A": "The shortest distance between an atom of the substrate and one of the film.", "contact_potential_eV": "The film's work function less the substrate's, on the bare faces that join."}, "search": ["the learned potential PET-MAD, with D3's dispersion, relaxed 32 placings, and has a work of separation of 1.28 J/m² for this one", "RhTe ends, before relaxing and in one cell of its face, in Te, Rh₂ at 1.2 Å, Te at 2.3 Å", "HfGe₂ ends, before relaxing and in one cell of its face, in Ge, Ge at 0.4 Å, Hf₂ at 1.2 Å, Ge at 2.1 Å"], "other_endings": [], "bonding": "shortest distance across 2.62 Å (Ge–Rh, the film's atom first); contacts within 1.17 times their covalent radii and 0.7 Å of both atoms' shortest: Ge–Rh 8.8 per nm² at 2.62–2.91 Å, Hf–Te 4.4 per nm² at 2.86–2.91 Å, Ge–Te 6.6 per nm² at 2.86–2.96 Å", "structure": {"cell_A": [[8.012, 5.693, 0.0], [-8.012, 5.693, 0.0], [0.0, 0.0, 40.32]], "symbols": "Te Rh Rh Te Te Rh Rh Te Te Rh Rh Te Te Rh Rh Te Te Rh Rh Te Te Rh Rh Te Te Rh Rh Te Te Rh Rh Te Te Rh Rh Te Te Rh Rh Te Te Rh Rh Te Te Rh Rh Te Te Rh Rh Te Te Rh Rh Te Te Rh Rh Te Te Rh Rh Te Ge Ge Hf Hf Ge Ge Ge Ge Hf Hf Ge Ge Ge Ge Hf Hf Ge Ge Ge Ge Hf Hf Ge Ge Ge Ge Hf Hf Ge Ge Ge Ge Hf Hf Ge Ge Ge Ge Hf Hf Ge Ge Ge Ge Hf Hf Ge Ge Ge Ge Hf Hf Ge Ge Ge Ge Hf Hf Ge Ge Ge Ge Hf Hf Ge Ge Ge Ge Hf Hf Ge Ge", "substrate_atoms": 64, "positions_from_the_learned_potential_A": [[-4.01, 7.11, 6.86], [-2.01, 5.74, 8.1], [-2.0, 8.49, 8.1], [-0.0, 9.96, 9.05], [-2.0, 7.12, 10.32], [-0.0, 5.69, 11.4], [0.0, 8.54, 11.41], [6.01, 4.27, 12.58], [-4.01, 7.12, 13.74], [-1.99, 5.69, 14.9], [-1.99, 8.54, 14.9], [-0.0, 9.97, 16.01], [-1.88, 7.11, 17.2], [-3.91, 5.75, 18.35], [-3.91, 8.47, 18.32], [6.0, 4.29, 19.36], [-0.0, 1.42, 6.86], [-6.01, 5.74, 8.1], [2.0, 2.79, 8.1], [4.0, 4.27, 9.05], [-6.01, 7.12, 10.32], [-4.01, 5.69, 11.4], [4.01, 2.85, 11.41], [2.0, 4.27, 12.58], [0.0, 1.42, 13.74], [-6.0, 5.67, 14.87], [2.01, 2.86, 14.87], [4.01, 4.27, 16.07], [-5.97, 7.11, 17.13], [7.93, 5.75, 18.23], [-0.07, 2.78, 18.21], [2.01, 3.94, 19.33], [-0.0, 7.11, 6.86], [2.0, 5.74, 8.1], [2.0, 8.49, 8.1], [-4.01, 4.27, 9.05], [2.0, 7.12, 10.32], [4.01, 5.69, 11.4], [-4.01, 2.85, 11.41], [2.0, 9.96, 12.58], [0.0, 7.12, 13.74], [2.0, 5.71, 14.92], [2.0, 8.52, 14.92], [-4.0, 4.26, 16.07], [1.98, 7.11, 17.28], [0.07, 5.63, 18.37], [0.07, 8.58, 18.36], [-6.01, 4.58, 19.33], [4.0, 7.11, 6.86], [6.0, 5.74, 8.1], [-2.0, 2.79, 8.1], [-0.0, 4.27, 9.05], [6.01, 7.12, 10.32], [-0.0, 11.38, 11.4], [0.0, 2.85, 11.41], [-2.0, 4.27, 12.58], [4.01, 7.12, 13.74], [5.98, 5.69, 14.9], [-2.03, 2.84, 14.9], [-0.0, 4.26, 16.01], [5.85, 7.11, 17.23], [3.88, 5.67, 18.53], [3.87, 8.54, 18.52], [-2.01, 4.22, 19.36], [5.02, 5.2, 33.46], [1.36, 5.2, 33.18], [-1.31, 9.0, 32.3], [3.35, 3.3, 32.08], [0.63, 3.3, 31.55], [5.26, 5.2, 30.95], [2.87, 5.2, 30.16], [-0.25, 9.0, 29.69], [-2.94, 9.0, 28.97], [1.6, 3.3, 28.69], [6.91, 5.2, 28.01], [3.69, 5.2, 27.62], [1.34, 5.2, 26.73], [-1.89, 9.0, 26.33], [3.43, 3.29, 25.65], [-0.03, 10.92, 25.36], [5.27, 5.15, 24.62], [2.11, 5.13, 24.23], [-0.31, 8.99, 23.44], [4.37, 3.34, 22.64], [1.67, 3.31, 22.16], [6.39, 5.21, 22.05], [3.63, 5.63, 21.11], [0.17, 5.41, 20.94], [-2.99, 7.1, 33.46], [1.36, 1.41, 33.18], [-1.31, 5.2, 32.3], [-4.66, 5.2, 32.08], [0.63, 10.9, 31.55], [-2.76, 7.1, 30.95], [-5.14, 7.1, 30.16], [-0.25, 5.2, 29.69], [-2.94, 5.2, 28.97], [-6.41, 5.2, 28.69], [-1.1, 7.1, 28.01], [-4.33, 7.1, 27.62], [1.34, 1.4, 26.73], [-1.89, 5.21, 26.33], [-4.58, 5.22, 25.65], [-0.04, 7.1, 25.4], [-2.78, 7.1, 24.56], [-5.83, 7.1, 24.11], [-0.31, 5.21, 23.45], [-3.65, 5.17, 22.64], [-6.35, 5.19, 22.17], [-1.7, 7.1, 22.06], [-4.27, 7.1, 20.78], [-0.08, 1.41, 20.6], [-2.99, 3.3, 33.46], [1.36, 9.0, 33.18], [-1.31, 1.4, 32.3], [3.35, 7.1, 32.08], [0.63, 7.1, 31.55], [-2.76, 3.3, 30.95], [2.87, 8.99, 30.16], [-0.25, 1.41, 29.69], [5.07, 7.1, 28.97], [1.6, 7.1, 28.69], [-1.1, 3.31, 28.01], [-4.33, 3.3, 27.62], [1.34, 8.99, 26.73], [-1.89, 1.41, 26.33], [3.42, 7.1, 25.66], [-0.03, 3.28, 25.36], [-2.74, 3.36, 24.62], [2.11, 9.07, 24.23], [-0.18, 1.41, 23.32], [4.53, 7.1, 23.03], [1.72, 7.1, 22.5], [-1.63, 3.31, 22.05], [3.62, 8.57, 21.1], [0.18, 8.77, 20.93]], "relaxed_positions_A": [[-4.01, 7.11, 6.86], [-2.01, 5.74, 8.1], [-2.0, 8.49, 8.1], [-0.0, 9.96, 9.05], [-2.0, 7.12, 10.32], [-0.0, 5.69, 11.4], [0.0, 8.54, 11.41], [6.01, 4.27, 12.58], [-4.01, 7.12, 13.74], [-1.98, 5.69, 14.88], [-1.98, 8.55, 14.88], [-0.0, 9.98, 15.98], [-1.86, 7.11, 17.19], [-3.92, 5.77, 18.32], [-3.93, 8.46, 18.27], [5.98, 4.3, 19.34], [-0.0, 1.42, 6.86], [-6.01, 5.74, 8.1], [2.0, 2.79, 8.1], [4.0, 4.27, 9.05], [-6.01, 7.12, 10.32], [-4.01, 5.69, 11.4], [4.01, 2.85, 11.41], [2.0, 4.27, 12.58], [0.0, 1.42, 13.74], [-5.99, 5.67, 14.86], [2.03, 2.87, 14.85], [4.0, 4.28, 16.04], [-5.97, 7.11, 17.1], [7.92, 5.75, 18.2], [-0.09, 2.77, 18.18], [2.01, 3.91, 19.32], [-0.0, 7.11, 6.86], [2.0, 5.74, 8.1], [2.0, 8.49, 8.1], [-4.01, 4.27, 9.05], [2.0, 7.12, 10.32], [4.01, 5.69, 11.4], [-4.01, 2.85, 11.41], [2.0, 9.96, 12.58], [0.0, 7.12, 13.74], [1.98, 5.7, 14.91], [1.99, 8.54, 14.92], [-4.0, 4.26, 16.06], [1.98, 7.11, 17.26], [0.09, 5.6, 18.3], [0.09, 8.62, 18.29], [-6.01, 4.61, 19.33], [4.0, 7.11, 6.86], [6.0, 5.74, 8.1], [-2.0, 2.79, 8.1], [-0.0, 4.27, 9.05], [6.01, 7.12, 10.32], [-0.0, 11.38, 11.4], [0.0, 2.85, 11.41], [-2.0, 4.27, 12.58], [4.01, 7.12, 13.74], [5.97, 5.7, 14.89], [-2.04, 2.84, 14.89], [-0.0, 4.25, 15.98], [5.84, 7.11, 17.23], [3.86, 5.62, 18.44], [3.86, 8.6, 18.44], [-2.02, 4.2, 19.35], [5.01, 5.2, 33.47], [1.35, 5.2, 33.19], [-1.31, 8.99, 32.31], [3.34, 3.3, 32.1], [0.62, 3.3, 31.56], [5.25, 5.2, 30.97], [2.87, 5.2, 30.17], [-0.26, 9.0, 29.7], [-2.95, 8.99, 28.98], [1.59, 3.3, 28.7], [6.9, 5.2, 28.02], [3.68, 5.2, 27.63], [1.33, 5.2, 26.74], [-1.9, 9.0, 26.35], [3.44, 3.29, 25.63], [-0.02, 10.92, 25.37], [5.29, 5.17, 24.64], [2.11, 5.14, 24.22], [-0.3, 9.02, 23.42], [4.39, 3.33, 22.66], [1.69, 3.33, 22.15], [6.36, 5.24, 22.02], [3.59, 5.58, 21.11], [0.17, 5.43, 20.91], [-3.0, 7.09, 33.47], [1.35, 1.4, 33.19], [-1.31, 5.2, 32.31], [-4.67, 5.2, 32.1], [0.62, 10.89, 31.56], [-2.76, 7.1, 30.97], [-5.15, 7.1, 30.17], [-0.26, 5.2, 29.7], [-2.95, 5.2, 28.98], [-6.42, 5.2, 28.7], [-1.11, 7.1, 28.02], [-4.33, 7.1, 27.63], [1.33, 1.4, 26.74], [-1.9, 5.2, 26.35], [-4.57, 5.22, 25.63], [-0.04, 7.1, 25.39], [-2.75, 7.1, 24.6], [-5.86, 7.1, 24.13], [-0.3, 5.18, 23.42], [-3.62, 5.18, 22.66], [-6.32, 5.17, 22.16], [-1.68, 7.1, 22.07], [-4.26, 7.09, 20.82], [-0.11, 1.41, 20.55], [-3.0, 3.3, 33.47], [1.35, 8.99, 33.19], [-1.31, 1.4, 32.31], [3.34, 7.1, 32.1], [0.62, 7.1, 31.56], [-2.76, 3.3, 30.97], [2.87, 8.99, 30.17], [-0.26, 1.4, 29.7], [5.06, 7.1, 28.98], [1.59, 7.1, 28.7], [-1.11, 3.3, 28.02], [-4.33, 3.3, 27.63], [1.33, 8.99, 26.74], [-1.9, 1.41, 26.35], [3.42, 7.1, 25.66], [-0.02, 3.28, 25.37], [-2.73, 3.33, 24.64], [2.11, 9.06, 24.22], [-0.18, 1.4, 23.31], [4.51, 7.1, 23.0], [1.71, 7.1, 22.49], [-1.65, 3.27, 22.03], [3.59, 8.62, 21.1], [0.16, 8.77, 20.9]], "largest_force_eV_per_A": 0.03}, "run_times": ["structure search with the learned potential PET-MAD and D3 (136 atoms): 172 s on 16 vCPUs (AMD EPYC).", "r²SCAN+rVV10 relaxation of a slab in our DFT code, 3 runs (64 to 136 atoms): 58 to 409 s each on 16 vCPUs (AMD EPYC).", "r²SCAN+rVV10 single point of a slab in our DFT code (136 atoms): 257 s on 60 vCPUs (Intel Xeon).", "r²SCAN+rVV10 single point of a slab in our DFT code, 2 runs (64 to 72 atoms): 51 to 112 s each on 16 vCPUs (AMD EPYC)."]}